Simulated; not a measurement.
{"formula": "Ba2ZnO2F2", "space_group": "I4/mmm", "property": "band gap", "method": {"name": "HSE06, without phonons or spin–orbit coupling, but for the values that name the coupling", "program": "dft", "known_error": "In our tests on 31 oxides and halides of Zn, Cd, Ga, In, Ge, Sn or Sb, HSE06's gap was nearly always narrower than the measured one, by 0.55 eV on average."}, "notes": ["Coordinates of k are in the reciprocal axes of the conventional cell."], "values": {"band_gap_eV": 2.98, "gap_type": "indirect", "valence_top_at": "zone-boundary point k = (0.5, 0.5, 0)", "conduction_bottom_at": "Γ", "least_direct_gap_eV": 4.12, "least_direct_gap_at": "zone-boundary point k = (0.5, 0.5, 0.5)", "band_gap_with_spin_orbit_eV": 2.98}, "structure": {"cell": {"a": 4.046, "c": 14.025}, "sites": [["Ba", "4e", 0, 0, 0.3725], ["Zn", "2a", 0, 0, 0], ["O", "4c", 0, 0.5, 0], ["F", "4e", 0, 0, 0.1774]], "relaxed_in": "r²SCAN", "starting_structure": "a calculated one from the Alexandria database"}, "ground_state": {"method": "r²SCAN", "program": "dft", "energy_above_hull_meV_per_atom": 66, "band_gap_eV": 1.92, "magnetic_order": "none"}, "notes_on_the_results": {"notes": ["Spin–orbit coupling doesn't change the gap in r²SCAN on this structure, and so is taken not to change HSE06's."]}, "run_times": {"this_property": ["HSE06 single point with band energies (7 atoms, 72 k-points, bands at 1 k-point): 11 s on 16 vCPUs (AMD EPYC).", "r²SCAN+SOC single point with band energies (7 atoms, 72 k-points, with a search for the band edges over many further k-points): 7 s on 16 vCPUs (AMD EPYC).", "Together these used 4.8 vCPU-minutes.", "Of these, the runs added for a study of the band edges with spin–orbit coupling (methods run: r²SCAN+SOC) used 1.9 vCPU-minutes.", "A calculation may also rest on runs that weren't added for it."]}}